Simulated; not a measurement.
{"formula": "Fe7Al2", "space_group": "P-3m1", "property": "magnetocrystalline anisotropy and orbital moments", "method": {"name": "r²SCAN with spin–orbit coupling, in the projected form, by second variation, summed by tetrahedra", "program": "dft", "known_error": "On 20 ferromagnetic metals in our tests, given their measured structures and orders, it had the measured easy direction for 16 and the anisotropy constant within a factor of two for 10, but another order can reverse its sign. r²SCAN has no unique form for spins that can tilt. On 60 random magnets with small cells, in the DFT code but with smearing, older PAW data and coarser k-meshes, the spin–orbit part in its multicollinear form, which we trust less, differed from the projected form's by a median of 21%, and had the other sign for 6. In the projected form, second variation came within 10% of self-consistent runs for 56 of the 58 of those that had both."}, "notes": ["The anisotropy field is 2K/M, the magnetic hardness is √(K/μ₀M²), and the bound on the energy product is for a coercivity as large as that field.", "The anisotropy is for 0 K, and includes the dipolar energy. We haven't tested the orbital moments against measurements.", "An element's sites are numbered as they come in the structure.", "The remaining notes are on the crystal's structure and ground state.", "r²SCAN puts the magnetic metals Cr, Fe and Co too low in energy beside many of their compounds, so one that has been made can seem unstable, most of all where that element is among its competing phases.", "r²SCAN can give a metal moments that are too large, or that the real one lacks, and can choose the wrong order."], "structure": {"cell": {"a": 4.098, "c": 7.458}, "sites": [["Fe", "1a", 0, 0, 0], ["Fe", "2c", 0, 0, 0.3398], ["Fe", "2d", "1/3", "2/3", 0.1058], ["Fe", "2d", "1/3", "2/3", 0.4315], ["Al", "2d", "1/3", "2/3", 0.7704]], "relaxed_in": "r²SCAN", "starting_structure": "a guess, made by putting other elements into another crystal's structure, and relaxing or resizing it with learned potentials"}, "values": {"anisotropy_constant_MJ_per_m3": 0.78, "anisotropy_energy_meV_per_magnetic_atom": 0.076, "easy_axis": "c", "direction_is_clear_of_the_k_point_error": true, "anisotropy_field_T": 1.1, "magnetic_hardness_parameter": 0.53, "bound_on_the_energy_product_kJ_per_m3": 687, "spin_magnetisation_T": 1.86, "orbital_moments_μB": {"spins along c": {"Fe1": 0.044, "Fe2": 0.063, "Fe3": 0.075, "Fe4": 0.049, "Al": -0.002}, "spins along a": {"Fe1": 0.044, "Fe2": 0.057, "Fe3": 0.061, "Fe4": 0.051, "Al": -0.002}}}, "ground_state": {"method": "r²SCAN", "program": "dft", "energy_above_hull_meV_per_atom": 9, "magnetic_order": "ferromagnetic"}, "notes_on_the_results": {"notes": ["Spin–orbit coupling is added to the collinear state by second variation. In r²SCAN the spin moments within atomic spheres are Fe1 2.60, Fe2 2.58, Fe3 2.67, Fe4 2.65, Al −0.12 μB.", "The easy axis is c. Spins at right angles to it, along a, cost 0.076 meV per magnetic atom more, so K = 0.78 MJ/m³, to within about 0.15 from the k-points and how they are summed.", "In meV per magnetic atom, the energy along a less that along c is made of +0.048 from spin–orbit coupling in second variation with smearing, +0.029 from removing the smearing and +0.000 from the dipolar fields between the atoms (without a sample's shape). Half the change in each element's spin–orbit energy is Fe +0.047, Al +0.000. That splits what two elements cause together equally between them, and would add up to the first part if second order were exact. The shares leave out what removing the smearing adds, so they are at best a rough guide to which element causes the anisotropy.", "Orbital moments are means over a site's atoms, projected on orthogonalised (Löwdin) atomic orbitals, in second variation, and positive where parallel to the atom's spin.", "The dipolar part is summed over the spin density of the run without spin–orbit coupling. It leaves out each atom's field on itself, taking an atom to be all the points that lie nearest to it.", "In its projected form, r²SCAN sees the spin density only along the direction that is being tested, so a tilt of the spins away from that direction has no exchange field.", "The finest k-mesh has 10,935 points. The directions' energies are summed on it by tetrahedra, which have no smearing but converge more slowly with the k-mesh. The density, the spin and orbital moments and the elements' shares have a Gaussian smearing of 0.1 eV. The PAW data and the cutoff, of 561 eV, are the defaults of the DFT code."]}, "run_times": {"this_property": ["r²SCAN single point (9 atoms, 405 k-points, spin-polarised): 16 s on 4 vCPUs (Intel Xeon).", "NumPy and SciPy, dipolar sum over the spin density: 5 s on 4 vCPUs (Intel Xeon).", "r²SCAN single point with force-theorem magnetic anisotropy, continued from the converged state, 2 runs (9 atoms, 405 k-points, spin-polarised): 2.6 min (3,240-point k-mesh for the non-self-consistent bands) and 5.5 min (10,935-point k-mesh for the non-self-consistent bands) on 4 vCPUs (Intel Xeon).", "Together these used 34 vCPU-minutes."]}}